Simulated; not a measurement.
{"formula": "RhIrTaO6", "space_group": "P4_2nm", "property": "magnetic moments under pressure", "method": {"name": "r²SCAN, from cells of slightly less and more volume with the shape and atoms relaxed, at 0 K", "program": "dft", "known_error": "In our tests of r²SCAN on three strongly magnetic metals, the net moment's fall with pressure was within 12% of the measured one in two of them, but three times too small in YFe₂, and in 29 crystals whose d ln m/d ln V was 1 or more, another meta-GGA found no magnetic order in half, and typically differed by a factor of two in the rest."}, "notes": ["The values leave out spin–orbit coupling.", "The remaining notes are on the crystal's structure and ground state.", "Without a U, r²SCAN can turn an insulating oxide or halide with moments into a metal.", "The magnetic orders were compared without spin–orbit coupling, which is strong on Ir, and can change which is lowest.", "r²SCAN can give a metal moments that are too large, or that the real one lacks, and can choose the wrong order."], "structure": {"cell": {"a": 4.646, "c": 9.204}, "sites": [["Rh", "2a", 0, 0, 0], ["Ir", "2a", 0, 0, 0.3383], ["Ta", "2a", 0, 0, 0.6692], ["O", "4c", 0.1951, 0.1951, 0.1707], ["O", "4c", 0.1965, 0.1965, 0.5077], ["O", "4c", 0.2016, 0.2016, 0.8302]], "relaxed_in": "r²SCAN", "starting_structure": "a calculated one from the Alexandria database"}, "values": {"log_moment_slope_with_log_volume": null, "hydrostatic_bulk_modulus_GPa": 266}, "ground_state": {"method": "r²SCAN", "program": "The DFT code, and the DFT code for spin–orbit coupling, in r²SCAN's locally collinear form", "energy_above_hull_meV_per_atom": 45, "magnetic_order": "ferromagnetic"}, "notes_on_the_results": {"notes": ["With 2% less and more volume (steps of 0.02 in ln V), and the shape and atoms relaxed, in the same magnetic order, the pressure changes by +5.59 and −5.07 GPa, which is a bulk modulus of 266 GPa. Each 1% of volume changes a by 0.38% and c by 0.23%.", "The remaining notes are on the crystal's structure and ground state.", "With spin–orbit coupling, Ir's spin density can point many ways within each atom, and r²SCAN has no unique form for that. The run with it takes the locally collinear form, which follows the spin's direction at each point. The gap and Ir's spin can depend strongly on that choice, and on the code. The projected form, which is the DFT code's default and takes only the spin along one axis, tends to give narrower gaps, and the multicollinear form wider ones. None is known to be the most accurate."]}, "run_times": {"this_property": ["r²SCAN relaxation in a fixed cell, 5 runs (18 atoms, 432 k-points, spin-polarised): from 38 s (4 steps) to 2.7 min (6 steps) on 16 vCPUs (Intel Xeon), summing to 7.3 min."]}}